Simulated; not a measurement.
{"formula": "Tl", "space_group": "P6_3/mmc", "property": "Bader charges", "method": {"name": "r²SCAN, with Bader's analysis of the density", "program": "our DFT code", "known_error": "In our tests on over 100 crystals, our DFT code's and VASP's mean charges of an element differed by 0.01 e in the median, and by about 0.3 e at most, in perchlorates, where our DFT code's match a calculation with all the electrons."}, "notes": ["A Bader charge is not an oxidation state: in a salt it's usually smaller, and in an alloy it also counts how the atoms share the space.", "Our own script averages the atoms' charges, and gives any maximum of the density on a bond between two like atoms of a non-metal or metalloid to those atoms.", "Electrons between the atoms, as in an electride, count as an atom's unless the density has a maximum there.", "The values leave out spin–orbit coupling."], "caution": "The crystal's structure or ground state is in some doubt; see the notes after the results.", "values": {"mean_charges_e": {"Tl": 0.0}, "mean_basin_volumes_Å3": {"Tl": 30.1}}, "structure": {"cell": {"a": 3.54, "c": 5.548}, "sites": [["Tl", "2c", "1/3", "2/3", 0.25]], "relaxed_in": "r²SCAN", "starting_structure": "a measured one from the Crystallography Open Database"}, "ground_state": {"method": "r²SCAN", "program": "our DFT code", "energy_above_hull_meV_per_atom": 0, "magnetic_order": "none"}, "notes_on_the_results": {"notes": ["The remaining notes are on the crystal's structure and ground state.", "Its volume ends 5% larger than in the measured structure from which it began, which is beyond the usual error."]}, "run_times": {"this_property": ["Our DFT code, r²SCAN single point with Bader charges (2 atoms, 4,332 k-points): 8 s on 4 vCPUs (AMD EPYC)."]}}